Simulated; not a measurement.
{"reaction": "TaCl3(OH)2 → TaCl2(OH)2 + Cl", "what": "Loss of Cl from trichlorodihydroxotantalum as a radical, in the gas", "ligands": {"OH": "hydroxo"}, "about": "Each species is calculated as one uncharged molecule in vacuum, in its lowest form found, whatever its form in a real solid, liquid or vapour. Molecules are chosen to fill series, and some have never been made.", "series": ["Loss of Cl from TaCl3Z2 as a radical, in the gas", "Loss of Cl from TaClₙ(OH)₅₋ₙ as a radical, in the gas"], "method": {"program": "The DFT code, in Gaussian basis sets, with all electrons and scalar relativity (X2C).", "structures": "Shapes, conformers and spins were searched with the learned potential OrbMol-v2. The lowest few of each spin were then relaxed in PBE0-D3(BJ), which also gave the harmonic vibrations. That used x2c-TZVPPall on C and H, and the energies' basis on other atoms.", "energies": "Single points on those structures, each with a search for lower electronic states, in x2c-TZVPPall (quadruple zeta from K on) with added diffuse functions, and with no counterpoise correction. Open shells are unrestricted, and so is a singlet where that lowers it. Each species has the spin that is lowest in ωB97M-V, which is the main method. ωB97M(2) is a double hybrid. Its second-order term can fail badly for a partly filled d shell, above all in the first row.", "CCSD(T)": "On restricted Hartree–Fock orbitals, in x2c-TZVPPall, plus MP2's change on going to x2c-QZVPPall with added diffuse functions. Hf to Hg instead have cc-pwCVTZ-PP and cc-pwCVQZ-PP, with core potentials. The valence is correlated, with any shells just under it, and the rest is frozen. It isn't extrapolated to a complete basis.", "thermal_terms": "An ideal gas at 1 bar, of rigid rotors with PBE0-D3(BJ)'s unscaled harmonic vibrations. The entropy of modes under about 100 cm⁻¹ is damped by Grimme's formula. Only one conformer counts, so entropies and free energies of floppy molecules are rough. All the methods share these terms, and the spin–orbit shift.", "charges_and_bond_orders": "Intrinsic charges and spin populations come from the DFT code's own form of intrinsic atomic orbitals, and bond orders are Wiberg–Mayer indices in similar orbitals.", "spin_orbit_coupling": "Its shift is that of self-consistent two-component PBE0, in a triple-zeta basis with spin–orbit core potentials on heavy atoms. A light degenerate radical has its first-order lowering instead, and a free F, Cl or Br atom has its hydride's shift plus that lowering (an atom's from the DFT code's built-in PBE atom)."}, "check_against_measurements": "On 30 measured transition metals' bond enthalpies (nearly all to F, Cl or methyl, and none of them to Zr or Hf), ωB97M-V is off by a mean of 18 kJ/mol (4.8%), and passes the marks that were set beforehand. Its changes between like molecules are 23% off, and 47 of the 49 clear ones have the right sign. The other methods' mean errors are PBE0-D3(BJ) 3.7%, r²SCAN-D4 6.2%, ωB97M(2) 5.3%, CCSD(T) 3.8% on 25. CCSD(T)'s leaves out 1 case with a free Cu atom or opposed spins, withheld by a rule made after this check showed that such values can be far off.", "check_of_the_search": "Of 139 random reactions that were searched again, with 2.5 times the effort and other random starts, 0 of 263 species and 2 of 32 saddles came out over 4 kJ/mol lower. The largest fall in a barrier was 41 kJ/mol (13%). The reaction enthalpies moved by a mean of 0.1 kJ/mol (0.04%). That leaves out 1 whose repeat hadn't ended.", "products_less_reactants": {"enthalpy_at_298_K_kJ_per_mol": {"ωB97M-V": 386.3, "PBE0-D3(BJ)": 391.1, "r²SCAN-D4": 404.2, "ωB97M(2)": 393.7, "CCSD(T)": 389.4}, "agreement": "The 5 values agree on its sign. They span 18 kJ/mol, or 5% of ωB97M-V's.", "its_parts_kJ_per_mol": {"ωB97M-V electronic energy": 394.4, "spin–orbit shift": -5.4, "PBE0-D3(BJ) zero-point energy": -5.3, "heating to 298 K": 2.5}, "PBE0-D3(BJ)_entropy_at_298_K_J_per_mol_K": 144, "ωB97M-V_Gibbs_energy_at_1_bar_kJ_per_mol": {"298 K": 343, "500 K": 314, "700 K": 284}, "D3(BJ)_dispersion's_part_of_PBE0's_value_kJ_per_mol": 8.7}, "the_broken_bond_in_PBE0-D3(BJ)": {"ligand": "Cl", "distances_Å": {"Ta–Cl": 2.375}, "bond_order": 0.79, "relaxed_force_constant_N_per_m": 169, "ligand's_intrinsic_charge_e": -0.42, "ligand's_Bader_charge_e": -0.63, "electronic_energy_to_part_the_unrelaxed_fragments_kJ_per_mol": 483, "their_relaxation_afterwards_kJ_per_mol": {"the rest": -84, "the ligand": 0}}, "ceilings_on_the_rate": {"method": "A rough ceiling, as no path was searched: the equilibrium constant, times the rate at which the two products would rejoin if every collision of hard spheres 5 Å across did so, and at most kT/h. A barrier to rejoining, a change of spin or the need to line up makes the real rate lower, perhaps by powers of ten. It's the forward rate alone, in the high-pressure limit, so a small molecule at a reactor's pressure can be far slower, and a surface far faster. The rates aren't checked against measurements, and an error of 10 kJ/mol changes one 8-fold at 300 °C. The methods share their entropies, whose error can be tenfold too, and isn't in the spread.", "200 °C": {"log10_of_the_rate_per_s": {"ωB97M-V": -25.2, "PBE0-D3(BJ)": -25.8, "r²SCAN-D4": -27.2, "ωB97M(2)": -26.1, "CCSD(T)": -25.6}, "spread_across_methods_in_powers_of_ten": 2.0, "in_ωB97M-V": {"set_by": "the products' parting", "ΔH_kJ_per_mol": 386, "log10_of_the_prefactor_of_exp(−ΔH/RT)_per_s": 17.4}}, "300 °C": {"log10_of_the_rate_per_s": {"ωB97M-V": -17.8, "PBE0-D3(BJ)": -18.3, "r²SCAN-D4": -19.5, "ωB97M(2)": -18.5, "CCSD(T)": -18.1}, "spread_across_methods_in_powers_of_ten": 1.6, "in_ωB97M-V": {"set_by": "the products' parting", "ΔH_kJ_per_mol": 386, "log10_of_the_prefactor_of_exp(−ΔH/RT)_per_s": 17.4}}, "400 °C": {"log10_of_the_rate_per_s": {"ωB97M-V": -12.6, "PBE0-D3(BJ)": -13.0, "r²SCAN-D4": -14.0, "ωB97M(2)": -13.2, "CCSD(T)": -12.9}, "spread_across_methods_in_powers_of_ten": 1.4, "in_ωB97M-V": {"set_by": "the products' parting", "ΔH_kJ_per_mol": 386, "log10_of_the_prefactor_of_exp(−ΔH/RT)_per_s": 17.3}}}, "species": [{"species": "TaCl3(OH)2", "name": "trichlorodihydroxotantalum", "formula": "H2Cl3O2Ta", "spin": "singlet", "starts_relaxed": {"by the learned potential": 32, "by DFT, until clearly higher": 7}, "in_PBE0-D3(BJ)": {"bonds_to_the_centre": [{"ligand": "Cl", "count": 1, "distances_Å": {"Ta–Cl": 2.282}, "bond_order": 1.01, "relaxed_force_constant_N_per_m": 243, "ligand's_intrinsic_charge_e": -0.3}, {"ligand": "Cl", "count": 1, "distances_Å": {"Ta–Cl": 2.375}, "bond_order": 0.79, "relaxed_force_constant_N_per_m": 169, "ligand's_intrinsic_charge_e": -0.42}, {"ligand": "Cl", "count": 1, "distances_Å": {"Ta–Cl": 2.307}, "bond_order": 0.95, "relaxed_force_constant_N_per_m": 235, "ligand's_intrinsic_charge_e": -0.31}, {"ligand": "OH", "count": 2, "distances_Å": {"Ta–O": 1.871}, "bond_order": 1.06, "relaxed_force_constant_N_per_m": 385, "ligand's_intrinsic_charge_e": -0.29}], "angles_degrees": {"Cl–Ta–Cl": [91, 94, 175], "Cl–Ta–O": [87, 91, 118, 119], "O–Ta–O": [123]}, "centre's_charge_e": {"intrinsic": 1.61, "Bader": 2.83}, "dipole_moment_D": 2.09, "highest_filled_level_eV": -8.94, "orbital_gap_eV": 5.83, "zero_point_energy_kJ_per_mol": 80.0, "entropy_at_298_K_J_per_mol_K": 410, "strongest_harmonic_infrared_bands_[cm⁻¹,km/mol]": [[359, 123], [395, 270], [549, 407], [589, 124], [3911, 396]], "atoms_Å": "Ta 0.000 0.000 0.000; Cl -1.281 -1.831 0.463; Cl -1.919 1.399 0.047; Cl 1.966 -1.203 -0.080; O 0.644 1.020 1.430; H 0.246 1.823 1.771; O 0.203 0.523 -1.785; H -0.305 1.202 -2.233"}}, {"species": "TaCl2(OH)2", "name": "dichlorodihydroxotantalum", "formula": "H2Cl2O2Ta", "spin": "doublet", "⟨S²⟩_in_ωB97M-V": 0.752, "starts_relaxed": {"by the learned potential": 32, "by DFT, until clearly higher": 6}, "in_PBE0-D3(BJ)": {"bonds_to_the_centre": [{"ligand": "Cl", "count": 2, "distances_Å": {"Ta–Cl": 2.298}, "bond_order": 0.95, "relaxed_force_constant_N_per_m": 247, "ligand's_intrinsic_charge_e": -0.36}, {"ligand": "OH", "count": 1, "distances_Å": {"Ta–O": 1.885}, "bond_order": 1.05, "relaxed_force_constant_N_per_m": 427, "ligand's_intrinsic_charge_e": -0.35}, {"ligand": "OH", "count": 1, "distances_Å": {"Ta–O": 1.874}, "bond_order": 1.08, "relaxed_force_constant_N_per_m": 422, "ligand's_intrinsic_charge_e": -0.32}], "angles_degrees": {"Cl–Ta–Cl": [126], "Cl–Ta–O": [100, 103], "O–Ta–O": [129]}, "centre's_charge_e": {"intrinsic": 1.39, "Bader": 2.4}, "centre's_intrinsic_spin_population": 0.93, "dipole_moment_D": 2.12, "highest_filled_level_eV": -5.27, "orbital_gap_eV": 3.63, "zero_point_energy_kJ_per_mol": 74.7, "entropy_at_298_K_J_per_mol_K": 389, "strongest_harmonic_infrared_bands_[cm⁻¹,km/mol]": [[339, 108], [402, 206], [525, 120], [621, 236], [3945, 255]], "atoms_Å": "Ta 0.000 0.000 0.000; Cl -0.664 -1.790 -1.280; Cl 1.228 1.807 -0.715; O -1.668 0.833 0.276; H -2.215 1.230 -0.410; O 1.134 -0.795 1.263; H 1.118 -0.936 2.208"}}, {"species": "Cl", "name": "chlorine atom", "formula": "Cl", "smiles": "[Cl]", "spin": "doublet", "⟨S²⟩_in_ωB97M-V": 0.752}], "run_times": ["search over shapes, conformers and spins, with the learned potential OrbMol-v2, 2 runs (7 to 8 atoms): 28 to 29 s each on 4 vCPUs (AMD EPYC).", "PBE0-D3(BJ) relaxations and vibrations, in the DFT code (8 atoms): 624 s on 8 vCPUs (AMD EPYC).", "single points in four functionals, with PBE0's charges and bond orders, in the DFT code (8 atoms): 81 s on 8 vCPUs (AMD EPYC).", "PBE0-D3(BJ) relaxations and vibrations, in the DFT code, 2 runs (1 to 7 atoms): 5 to 2,441 s each on 4 vCPUs (AMD EPYC, Intel Xeon).", "single points in four functionals, with PBE0's charges and bond orders, in the DFT code, 2 runs (1 to 7 atoms): 7 to 182 s each on 4 vCPUs (AMD EPYC, Intel Xeon).", "PBE0 single points without and with spin–orbit coupling, in the DFT code, 3 runs (2 to 8 atoms): 3 to 51 s each on 4 vCPUs (AMD EPYC).", "CCSD(T) in a triple-zeta basis, and MP2 in a quadruple-zeta one, in the DFT code, 2 runs (7 to 8 atoms): 78 to 295 s each on 16 vCPUs (AMD EPYC).", "CCSD(T) in a triple-zeta basis, and MP2 in a quadruple-zeta one, in the DFT code (1 atoms): 4 s on 4 vCPUs (AMD EPYC).", "PBE0-D3(BJ) single points of the two unrelaxed fragments, in the DFT code (7 atoms): 21 s on 4 vCPUs (AMD EPYC)."]}